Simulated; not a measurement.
{"formula": "Ag4GaSn", "space_group": "Imma", "property": "Mössbauer parameters", "of": {"nucleus": "119Sn"}, "method": {"name": "r²SCAN", "program": "dft", "known_error": "In our tests its isomer shifts missed 27 measured ones by 0.12 mm/s on average, and its splittings were typically a quarter off, and too large for tin(II)."}, "notes": ["The parameters are for atoms at rest. Velocities are for the γ ray of 23.87 keV. The splitting has the sign of eQVzz, for the excited level's tabulated quadrupole moment Q of −132 mb (Stone, IAEA, INDC(NDS)-0833, 2021).", "The isomer shift is against CaSnO₃ or SnO₂, from the density at the nucleus by a straight line that is fitted to the measured shifts of 27 sites. How well it ranks similar crystals hasn't been tested.", "Spin–orbit coupling is left out, which can move the gradients at and beside Sn. In our tests it moved some heavy elements' by next to nothing, and Bi's in Bi₂Se₃ by over half.", "Where the asymmetry is near 1, the signs and Vzz's axis say little.", "The remaining notes are on the crystal's structure and ground state.", "r²SCAN puts grey tin, the reference for Sn, about 0.1 eV per atom too far below white tin, the metal (against the real difference in Mehl et al., arXiv:2010.07168). So a metal's formation energy can be about 0.1 eV too high for each Sn atom, as our fit to measured intermetallics also finds, with a wide scatter. That changes its energy above the hull only where elemental Sn is a competing phase."], "values": {"sites": {"Sn": {"isomer_shift_mm_per_s": 2.43, "quadrupole_splitting_mm_per_s": -0.9, "Vzz_1e21_V_per_m2": 9.77, "asymmetry": 0.86, "Vzz_axis": "along c"}}}, "structure": {"cell": {"a": 4.717, "b": 17.423, "c": 5.474}, "sites": [["Ag", "8h", 0, 0.0801, 0.4171], ["Ag", "8h", 0, 0.1554, 0.9084], ["Ga", "4a", 0, 0, 0], ["Sn", "4e", 0, 0.25, 0.454]], "relaxed_in": "r²SCAN", "starting_structure": "a calculated one from the Alexandria database"}, "ground_state": {"method": "r²SCAN", "program": "dft", "energy_above_hull_meV_per_atom": 63, "magnetic_order": "none"}, "notes_on_the_results": {"notes": ["By Löwdin's projections, Sn's valence shell holds 1.68 s and 2.97 p electrons, of which the p orbital along the axis of Vzz holds 0.89 electrons, and the two across it 1.04 each on average. These counts move charge from anions to cations, so they compare only between sites with like neighbours, and to about 0.03 electron. In our tests an imbalance of under 0.2 electron followed the gradient poorly. In a few test crystals an s electron was worth about +3.6 mm/s of shift, and a p electron −0.4."]}, "run_times": {"this_property": ["r²SCAN single point with electric field gradients (12 atoms, 972 k-points): 17 s on 16 vCPUs (AMD EPYC).", "r²SCAN single point with electric field gradients (12 atoms, 392 k-points): 21 s on 4 vCPUs (AMD EPYC).", "r²SCAN single point (12 atoms, 392 k-points): 35 s on 4 vCPUs (AMD EPYC).", "Together these used 8.3 vCPU-minutes."]}}